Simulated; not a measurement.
{"formula": "CuAsO4", "space_group": "C2/m", "property": "point defect", "of": {"defect": "Pr on Cu's site"}, "method": {"name": "HSE06 supercell at one k-point, with the atoms held where r²SCAN+rVV10 left them after a search in PBEsol, and corrected for its size, with the 4f electrons of Pr held in the core, as many as Pr³⁺ has", "program": "VASP 6.6.1, with our DFT code for the band gap and the permittivities, and pydefect 0.10.1 for the correction", "known_error": "This sort of defect wasn't checked systematically, but donors' levels deeper than 0.1 eV were 0.3 eV from measured ones on average, and anion vacancies' 0.5 eV; any level at which the 4f shell of Pr gains or loses an electron is missing, and so is any charge that needs one."}, "notes": ["Charges from +2 to −2 were calculated, in a supercell of 72 atoms whose images lie 9.6 Å apart. There, at one mean-value k-point, away from Γ, VASP relaxed 13 defect structures with PBEsol, and then, with r²SCAN+rVV10, the best at each charge that the defect held. A relaxation stops, often at its first step in the second functional, once it is predicted to gain under 4 meV more in the first or 8 meV in the second, and that gain is counted. One that runs out of steps may have up to 50 meV left. The size correction (after Kumagai and Oba) uses a static permittivity of 4.5 to 18.0 by axis.", "An electron that might trap itself beside it wasn't sought. This Pr has no valence electron left to give once the defect's charge is 0, so at +2 the further holes are on the host's atoms. Only the nearest neighbours are listed, so longer bonds may be left out.", "The remaining notes are on the crystal's structure and ground state.", "In our tests on oxides and fluorides of Cu or Ag that is beyond divalent, the gap in r²SCAN+rVV10 was typically 45 to 65% narrower than HSE06's, which may itself be too wide."], "caution": "Some of these results are doubtful; see the notes after them.", "structure": {"cell": {"a": 9.242, "b": 2.711, "c": 5.917, "beta": 122.2}, "sites": [["Cu", "2a", 0, 0, 0], ["As", "2d", 0, 0.5, 0.5], ["O", "4i", 0.1514, 0, 0.586], ["O", "4i", 0.4394, 0, 0.1384]], "relaxed_in": "r²SCAN+rVV10", "starting_structure": "a calculated one from the Alexandria database"}, "values": {"host_band_gap_eV": 2.15, "stable_charges": null, "transition_levels": [{"charges": "+2/+1", "above_valence_band_eV": null, "below_conduction_band_eV": null}, {"charges": "+1/0", "above_valence_band_eV": null, "below_conduction_band_eV": null}]}, "ground_state": {"method": "r²SCAN+rVV10", "program": "our DFT code", "energy_above_hull_meV_per_atom": 95, "magnetic_order": "none"}, "notes_on_the_results": {"notes": ["VASP then ran HSE06 on three of the defect's structures and on the perfect cell, with the atoms held. Those are the states that were stable in r²SCAN or might become so, and the hybrid hasn't tested any other charge. The valence-band top is the perfect cell's highest level, moved by r²SCAN's step from its k-point to the true top, and the gap of 2.1 eV is HSE06's by our DFT code.", "The study in r²SCAN has these doubts. At a charge of +1 no opposite charge draws the hole, and the perfect crystal may trap one about as deeply, as it did in about half of our other such cases. So that charge's energy and levels aren't settled. Whether a charge more positive than 0 is stable isn't known, since that turns on an energy that this method can't give. The hybrid ran only on its structures, so a level beside a charge of +1 isn't settled here either.", "As the Fermi level rises through the gap, the defect's charge seems to go from +2 to +1, then 0. (+2/+1) isn't settled, and came out 0.11 eV above the valence-band top and 2.04 eV below the conduction-band bottom. (+1/0) isn't settled, and came out 0.40 eV above the valence-band top and 1.75 eV below the conduction-band bottom. No negative state was found to be stable in the gap.", "Counting from the valence-band top, the study from r²SCAN+rVV10's energies, in the same gap, has (+2/+1) at 0.13 eV; (+1/0) at 0.27 eV. That study's energy at a charge of +1 isn't plain r²SCAN's, whose self-interaction tends to spread a carrier. The trapped hole's energy is taken from its orbital, as calculated in the same structure without that carrier. Not all of that study's levels are settled.", "At a charge of 0, it has 7 O at 2.24 to 2.53 Å, where Cu had 4 O at 1.82 Å, and lies 1.1 Å off the site. At a charge of +1, with one unpaired electron and 70% of the atoms' spin on two O, it has 7 O at 2.25 to 2.51 Å, where Cu had 4 O at 1.82 Å, and lies 1.1 Å off the site. At a charge of +2, it has 8 O at 2.26 to 2.67 Å, where Cu had 4 O at 1.82 Å, and lies 1.3 Å off the site, and one O atom has moved 0.8 Å off its site, and two O have formed a bond of 1.45 Å.", "At a charge of +1, HSE06 leaves a force of 1.6 eV/Å, net of any in the perfect cell, on an atom, so that state might gain up to some tenths of an eV by relaxing.", "The 4f electrons of Pr are held in the core, so any band edge, level or trapping that they would bring is left out. That near the valence-band top, and at so high a charge, (+2/+1) may not lie in the gap at all, given the error of the correction for the cell's size.", "The remaining notes are on the crystal's structure and ground state.", "Another structure of this formula, one built by analogy with a form of AuAsO₄, in space group C2/c, lies 16 meV per atom below the crystal."]}, "run_times": {"this_property": ["Our DFT code, r²SCAN single point, 2 runs (6 atoms): 6 s (144 k-points) and 8 s (675 k-points) on 4 vCPUs (AMD EPYC).", "Our DFT code, r²SCAN single point with band energies, 3 runs (6 atoms, 400 k-points): from 7 s (bands at 33 k-points) to 16 s (bands at 498 k-points) on 4 vCPUs (AMD EPYC), summing to 31 s.", "Our DFT code, HSE06 single point with band energies (6 atoms, 240 k-points, bands at 5 k-points): 69 s on 16 vCPUs (AMD EPYC).", "Our DFT code, r²SCAN single point with band energies (6 atoms, 288 k-points, bands at 4 k-points): 8 s on 4 vCPUs (AMD EPYC).", "Our DFT code, r²SCAN DFPT Γ-point phonons, permittivity and Born charges with their ground state (6 atoms, 400 k-points, further k-points of its own for the field's response): 18 s on 16 vCPUs (AMD EPYC).", "pydefect, finite-size charge corrections, 17 runs: 2 to 6 s each on 4 vCPUs, summing to 53 s.", "Its runs, timed or not, include those on the perfect crystal, and the semilocal search for the defect's structures."]}}